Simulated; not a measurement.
{"formula": "LaPd2As2", "space_group": "I4/mmm", "property": "relaxed structure and ground state", "method": {"name": "optB86b-vdW", "program": "VASP 6.6.1", "in_general": "The crystal is relaxed with density functional theory in VASP, a plane-wave PAW code, using optB86b-vdW, a nonlocal van der Waals functional, with spin. DFT starts from a learned potential's guess (PET-MAD or PET-OMat) where that lies near the starting structure, and from the starting structure too where the guess goes far. A few collinear magnetic orders are tried wherever a moment survives, and the relaxation keeps the starting symmetry unless such an order lowers it. All this is at 0 K, for perfectly ordered crystals, without zero-point energy, spin–orbit coupling or a Hubbard U. VASP gives the energies, forces and stresses, and our own optimiser moves the atoms and the cell, with the stress corrected for the finite cutoff."}, "structure": {"cell": {"a": 4.321, "c": 10.404}, "sites": [["La", "2a", 0, 0, 0], ["Pd", "4d", 0, 0.5, 0.25], ["As", "4e", 0, 0, 0.3793]], "relaxed_in": "optB86b-vdW", "starting_structure": "a calculated one from the Materials Project", "before_relaxation": {"space_group": "I4/mmm", "cell": {"a": 4.33, "c": 10.443}, "sites": [["La", "2a", 0, 0, 0], ["Pd", "4d", 0, 0.5, 0.25], ["As", "4e", 0, 0, 0.3796]]}}, "values": {"volume_Å3_per_atom": 19.43, "density_g_per_cm3": 8.57, "formation_energy_eV_per_atom": -0.916, "band_gap_eV": 0.0, "magnetic_order": "none"}, "notes_on_the_results": {"notes": ["Relaxed LaPd₂As₂: space group I4/mmm, 5 atoms in the primitive cell, 19.43 Å³ per atom, 8.57 g/cm³", "Neighbours: La has 8 As at 3.30 Å and 8 Pd at 3.38 Å [2 more As at 3.95 Å]. Pd has 4 As at 2.55 Å, 4 Pd at 3.06 Å and 4 La at 3.38 Å [PdAs₄ tetrahedron, angles 106 to 116°]. As has 1 As at 2.51 Å, 4 Pd at 2.55 Å and 4 La at 3.30 Å.", "Formation energy: −0.916 eV per atom, from double hcp La (space group P6_3/mmc), fcc Pd (space group Fm-3m, ferromagnetic in optB86b-vdW, unlike the real metal) and grey As (space group R-3m).", "Magnetism: no moments. No lower state came from starting with parallel spins.", "Band gap (optB86b-vdW): none, so it is a metal. The density of states at the Fermi level, averaged over about 0.1 eV, is 0.32 per eV per atom."]}, "run_times": {"this_calculation": ["VASP, optB86b-vdW single point, 4 runs (5 atoms): from 46 s (243 k-points, light settings) to 81 s (512 k-points) on 16 vCPUs, summing to 3.8 min.", "The learned potential PET-OMat, finite-difference Hessian to precondition DFT's relaxation (5 atoms): 11 s on 4 vCPUs (AMD EPYC).", "VASP, optB86b-vdW relaxation (5 atoms, 200 k-points, 3 steps): 1.7 min on 16 vCPUs (AMD EPYC).", "VASP, optB86b-vdW single point with band energies (5 atoms, 512 k-points, bands at 128 k-points): 78 s on 16 vCPUs (AMD EPYC).", "Together these used 1.8 vCPU-hours."]}}